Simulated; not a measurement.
{"formula": "Li3AlF6", "space_group": "Pna2_1", "property": "point defect", "of": {"defect": "Mg on Li's site", "site": ["Li", "4a", 0.1041, 0.0474, 0]}, "method": {"name": "HSE06 supercell at one k-point, with the atoms held where r²SCAN left them after a search in PBEsol, and corrected for its size", "program": "VASP 6.6.1, with our DFT code for the band gap and the permittivities, and pydefect 0.10.1 for the correction"}, "notes": ["This Mg has its usual valence at a charge of +1, so at −1 the last electrons may be trapped on the host's atoms beside it, or lie in its own 3s shell. Only the nearest neighbours are listed, so longer bonds may be left out.", "The remaining notes are on the crystal's structure and ground state.", "The gap of a halide in r²SCAN is typically 25 to 35% too narrow, by our tests."], "caution": "Some of these results are doubtful; see the notes after them.", "structure": {"cell": {"a": 9.433, "b": 8.188, "c": 4.853}, "sites": [["Li", "4a", 0.1041, 0.0474, 0], ["Li", "4a", 0.1253, 0.6452, 0.4892], ["Li", "4a", 0.1464, 0.4517, 0.994], ["Al", "4a", 0.1285, 0.2597, 0.496], ["F", "4a", 0.0127, 0.4101, 0.6645], ["F", "4a", 0.0241, 0.257, 0.1847], ["F", "4a", 0.0279, 0.0971, 0.6445], ["F", "4a", 0.2255, 0.4334, 0.356], ["F", "4a", 0.237, 0.2659, 0.8009], ["F", "4a", 0.2458, 0.1173, 0.3221]], "relaxed_in": "r²SCAN", "starting_structure": "a calculated one from the Materials Project"}, "values": {"host_band_gap_eV": 10.7, "stable_charges": [1, -1], "transition_levels": [{"charges": "+1/-1", "above_valence_band_eV": 9.02, "below_conduction_band_eV": 1.68}]}, "ground_state": {"method": "r²SCAN", "program": "our DFT code", "energy_above_hull_meV_per_atom": 0, "magnetic_order": "none"}, "notes_on_the_results": {"notes": ["Charges from +1 to −1 were calculated, in a supercell of 80 atoms whose images lie 9.5 Å apart. There, at one mean-value k-point, away from Γ, VASP relaxed 14 defect structures with PBEsol, and then, with r²SCAN, the best at each charge that the defect held. A relaxation stops, often at its first step in the second functional, once it is predicted to gain under 4 meV more in the first or 8 meV in the second, and that gain is counted. One that runs out of steps may have up to 50 meV left. The size correction (after Kumagai and Oba) uses a static permittivity of 6.8 to 7.7 by axis. Of three sites it is on the one that is lowest at a charge of +1, by 0.07 and 0.12 eV in PBEsol. Its other charges were started only there, and on another site its levels may differ.", "VASP then ran HSE06 on three of the defect's structures and on the perfect cell, with the atoms held. Those are the states that were stable in r²SCAN or might become so, and the hybrid hasn't tested any other charge. The valence-band top is the perfect cell's highest level, moved by r²SCAN's step from its k-point to the true top, and the gap of 10.7 eV is HSE06's by our DFT code.", "As the Fermi level rises through the gap, the defect's charge goes from +1 to −1. (+1/−1) lies 9.02 eV above the valence-band top and 1.68 eV below the conduction-band bottom. It takes more than one electron at once (negative U), and there the charge 0 lies 0.90 eV higher.", "Counting from the valence-band top, the study from r²SCAN's energies, in the same gap, has (+1/0) at 8.64 eV; (0/−1) unsettled at 9.47 eV. That study's energy at a charge of 0 isn't plain r²SCAN's, whose self-interaction tends to spread a carrier. The trapped electron's energy is taken from its orbital, as calculated in the same structure without that carrier. Not all of that study's levels are settled.", "At a charge of +1, it has 6 F at 1.92 to 2.14 Å, where Li had 5 F at 1.86 to 2.13 Å. At a charge of −1, it has 4 F at 1.93 to 2.15 Å, where Li had 5 F at 1.86 to 2.13 Å (of which 1 F is now 2.71 Å away), and lies 0.6 Å off the site, and one F atom has moved 1.8 Å off its site.", "With self-interaction taken out, the study in r²SCAN traps an electron 2.06 eV from the conduction-band bottom, at a charge of 0. Methods can differ by half an eV or more on such a carrier, even on one structure.", "HSE06 often makes so wide a gap too narrow, by a few tenths of an eV or, in the widest, by over 2 eV, so levels may lie further from one edge or both than is given, and one just inside the true gap may be missed.", "Another form of this crystal is 2 meV per atom lower, so this one may be unstable to a distortion that this supercell can't hold."], "on_the_method": {"known_error": "Twenty donors' levels were 0.13 eV from measured ones on average, but the eight deeper than 0.1 eV were 0.3 off and the worst 1.2."}}, "run_times": {"this_property": ["Our DFT code, r²SCAN single point (40 atoms, 45 k-points): 24 s on 4 vCPUs (Intel Xeon).", "Our DFT code, HSE06 single point (40 atoms, 16 k-points): 1.8 min on 16 vCPUs (AMD EPYC).", "Our DFT code, r²SCAN single point with band energies (40 atoms, 54 k-points, bands at 4 k-points): 10 s on 16 vCPUs (AMD EPYC).", "Our DFT code, r²SCAN DFPT Γ-point phonons, permittivity and Born charges with their ground state (40 atoms, 45 k-points, further k-points of its own for the field's response): 2.6 min on 16 vCPUs (AMD EPYC).", "pydefect, finite-size charge corrections, 23 runs: 2 to 4 s each on 4 vCPUs, summing to 54 s.", "Its runs, timed or not, include those on the perfect crystal, and the semilocal search for the defect's structures."]}}